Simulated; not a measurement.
{"material": "Nb(110) on Y₂O₃(110) (bixbyite structure)", "family": "metal films on oxides and halides", "design": {"metal": "Nb(110)", "substrate": "Y2O3(110)"}, "interface": "Nb(110) on Y₂O₃(110) (bixbyite structure)", "metal_structure": "bcc", "model": "A clean film on a clean face, at 0 K. It is strained to a common cell with at least six of its atoms to a layer, and never to a smaller one or a multiple of that, even where the two lattices match, so it usually meets the face at many different sites. The work of adhesion is the work to part them, or twice the metal's surface energy if that is less. The contact angle follows from it by the Young–Dupré equation.", "method": "r²SCAN+rVV10 with PAW at 450 eV, in the DFT code. The learned potential PET-MAD searched for the face's reconstruction and the film's placing, and DFT relaxed the lowest that it found, with the ceramic's lower half held and the film's outer layers rigid. There is no dipole correction. Each material's crystal and surface energy, and an insulator's band edges, were calculated once beforehand, and aren't among this design's timed runs.", "check_against_measurements": {"summary": "The work of adhesion was compared with published wetting, mostly read at second hand (Harding 1970, Ogino 1973, Li 1992, Gladkikh 2015, and others). Nearly all is of liquid drops, whose works were divided by 0.78, the median ratio of the liquids' measured tensions to the calculated surface energies. On 46 pairs, changes were 0.73 J/m² off, against 0.84 for predicting none, but changes of substrate alone were no better than predicting none, and Fe, Co and Ni on silica came out about 1 J/m² too low. So the least change is supported only for a change of metal. A single contact angle, fitted to all pairs, does better, at 0.60. Pairs that reacted in the laboratory were left out, though some are allowed here, such as Ti on MgO. The angle was not scored, and the height and the barrier are unchecked. Three pairs that were found later, on Y₂O₃ and BaTiO₃, were missed by 0.4 to 0.6 J/m², and leave those figures nearly as they are. Only 16 of the listed crystals were compared, so the rest are unchecked, as are films of Sb, Bi and compounds.", "properties": {"work of adhesion": {"bar": "missed, with an error in a change of 0.73 J/m² where at most 0.45 was allowed, and 73% of signs right where 80% were needed", "least_change_taken_as_resolved": "0.8 J/m²"}}, "failed": {"a work of adhesion's change between two substrates": "an error in a change of 0.68 J/m², against a bar of 0.45 and 0.60 for predicting no change"}}, "warnings": ["To fit the cell, the film is strained by over 7% in one direction, far more than a thick film would hold. The work to part is that strained film's, while the metal's surface energy, which sets the contact angle and caps the work of adhesion, is the unstrained one."], "work_of_adhesion_J_per_m2": 1.59, "work_to_part_J_per_m2": 1.59, "work_to_part_before_sides_relax_J_per_m2": 2.48, "work_to_part_by_PET_MAD_J_per_m2": 1.38, "given_back_as_sides_relax_J_per_m2": {"film": 0.46, "ceramic": 0.43}, "contact_angle_degrees": 111, "metal_surface_energy_J_per_m2": 2.48, "ceramic_surface_energy_mean_of_both_faces_J_per_m2": 1.51, "first_layer_above_highest_ceramic_atom_angstrom": 2.31, "first_layer_to_nearest_ceramic_atom": {"Nb–O": {"least_angstrom": 2.05, "mean_angstrom": 2.94, "film_atoms": 10, "film_atoms_near_the_least": 5, "near_means_within_angstrom": 0.35}, "Nb–Y": {"least_angstrom": 3.14, "mean_angstrom": 3.26, "film_atoms": 10, "film_atoms_near_the_least": 10, "near_means_within_angstrom": 0.35}}, "in_the_top_angstrom_of_a_cell_of_the_bare_face": "6 O and 4 Y", "area_angstrom2": 79.2, "film_principal_strains": [0.0739, -0.0397], "angle_as_laid_between_film_shortest_in_plane_bond_and_face_shortest_repeat_degrees": 35.3, "k_mesh": [3, 3, 1], "electron_barrier_with_HSE06_edges_eV": 1.71, "ceramic_HSE06_gap_on_its_mesh_eV": 5.69, "barrier_range_over_the_middle_atoms_eV": 0.41, "barrier_definition": "The bulk's HSE06 conduction edge, lined up on the electrostatic potential at the slab's middle atoms, less the slab's r²SCAN+rVV10 Fermi level. The range is the span of those atoms' line-ups. That span is between single sites of a thin, relaxed slab, and isn't the mean's error. In 173 test designs the innermost atoms alone moved the mean by at most about 0.25 eV.", "bulk_HSE06_and_r2SCAN_edges_seconds_on_16_CPUs": 275, "structure_relaxed_by_PET_MAD": {"cell_angstrom": [[-3.055, 8.641, 0.0], [-9.165, 0.0, 0.0], [0.0, 0.0, 33.912]], "elements": ["O", "Y", "O", "O", "Y", "Y", "O", "O", "Y", "O", "Y", "O", "O", "O", "Y", "Y", "O", "O", "O", "Y", "O", "Y", "O", "O", "Y", "Y", "O", "O", "Y", "O", "Y", "O", "O", "O", "Y", "Y", "O", "O", "O", "Y", "O", "Y", "O", "O", "Y", "Y", "O", "O", "Y", "O", "Y", "O", "O", "O", "Y", "Y", "O", "O", "O", "Y", "O", "Y", "O", "O", "Y", "Y", "O", "O", "Y", "O", "Y", "O", "O", "O", "Y", "Y", "O", "O", "O", "Y", "Nb", "Nb", "Nb", "Nb", "Nb", "Nb", "Nb", "Nb", "Nb", "Nb", "Nb", "Nb", "Nb", "Nb", "Nb", "Nb", "Nb", "Nb", "Nb", "Nb", "Nb", "Nb", "Nb", "Nb", "Nb", "Nb", "Nb", "Nb", "Nb", "Nb", "Nb", "Nb", "Nb", "Nb", "Nb", "Nb", "Nb", "Nb", "Nb", "Nb"], "positions_angstrom": [[-3.92, 4.39, 5.5], [-7.374, 8.434, 5.7], [-6.876, 6.312, 5.565], [-9.703, 2.736, 5.732], [-4.6, 6.423, 5.876], [-7.662, 2.129, 5.909], [-5.504, 1.663, 5.784], [-2.401, 6.682, 6.081], [-1.822, 4.477, 6.059], [-5.33, 8.624, 6.123], [-4.784, 3.307, 7.224], [-8.303, 0.817, 7.447], [-8.297, 7.821, 7.514], [-7.094, 3.423, 7.501], [-7.466, 5.655, 7.609], [-1.335, 1.385, 7.526], [-9.658, 5.267, 7.75], [-5.146, 5.54, 7.792], [-2.595, 3.245, 7.749], [-10.524, 7.386, 7.859], [-2.322, 0.101, 9.156], [-7.428, 2.013, 9.287], [-5.114, 2.201, 9.238], [-2.597, 6.333, 9.424], [-4.58, 0.002, 9.524], [-1.542, 4.313, 9.504], [-9.64, 2.306, 9.548], [-7.107, 6.431, 9.734], [-4.792, 6.62, 9.734], [-9.907, 8.563, 9.817], [-1.72, 1.218, 11.097], [-9.642, 5.394, 11.198], [-7.105, 3.055, 11.22], [-2.582, 3.374, 11.29], [-10.891, 7.281, 11.364], [-4.781, 2.96, 11.364], [-5.115, 5.175, 11.445], [-3.914, 0.801, 11.519], [-3.914, 7.835, 11.528], [-7.44, 5.26, 11.606], [-6.96, 0.006, 12.948], [-10.503, 4.18, 12.99], [-0.717, 1.927, 13.026], [-6.833, 6.79, 13.195], [-7.632, 2.166, 13.251], [-4.58, 6.479, 13.223], [-2.342, 6.152, 13.327], [-5.378, 2.397, 13.5], [-4.77, 0.137, 13.468], [-8.312, 4.315, 13.604], [-10.888, 7.696, 14.833], [-5.238, 5.133, 15.013], [-2.194, 3.518, 15.006], [-4.05, 7.774, 15.084], [-1.321, 1.346, 15.089], [-7.439, 5.678, 15.111], [-3.542, 0.93, 15.207], [-8.141, 1.264, 15.329], [-8.702, 7.538, 15.326], [-4.382, 3.088, 15.345], [-8.408, 4.44, 16.768], [-4.375, 6.298, 16.777], [-11.229, 6.438, 16.67], [-5.662, 2.033, 16.951], [-1.521, 4.272, 17.024], [-7.633, 8.658, 16.998], [-6.532, 6.691, 17.113], [-0.924, 2.117, 17.198], [-7.835, 2.323, 17.313], [-3.773, 4.216, 17.367], [-7.768, 5.609, 18.605], [-3.436, 1.171, 18.428], [-3.836, 7.232, 18.948], [-8.64, 7.736, 18.969], [-4.702, 2.89, 18.802], [-10.792, 7.339, 18.615], [-8.227, 0.859, 19.023], [-9.968, 5.247, 19.052], [-6.923, 3.575, 19.1], [-1.395, 0.757, 18.849], [-16.239, 13.013, 21.677], [-14.891, 8.706, 21.661], [-13.769, 11.243, 21.631], [-13.033, 13.888, 21.109], [-12.649, 6.986, 21.131], [-11.281, 9.542, 21.138], [-10.336, 12.128, 21.119], [-8.81, 7.811, 21.082], [-17.223, 10.44, 21.776], [-15.699, 6.067, 21.677], [-18.013, 12.589, 23.792], [-16.479, 8.231, 23.795], [-15.483, 10.866, 23.853], [-14.598, 13.492, 23.731], [-14.0, 6.533, 23.788], [-13.038, 9.087, 23.706], [-12.145, 11.705, 23.677], [-10.657, 7.389, 23.562], [-9.758, 9.947, 23.712], [-8.267, 5.674, 23.676], [-16.298, 13.011, 26.082], [-14.771, 8.69, 26.082], [-13.854, 11.282, 26.082], [-12.938, 13.875, 26.082], [-12.326, 6.962, 26.082], [-11.41, 9.554, 26.082], [-10.494, 12.147, 26.082], [-8.966, 7.826, 26.082], [-17.215, 10.418, 26.082], [-15.687, 6.098, 26.082], [-17.978, 12.579, 28.412], [-16.451, 8.258, 28.412], [-15.534, 10.85, 28.412], [-14.618, 13.443, 28.412], [-14.007, 6.53, 28.412], [-13.09, 9.122, 28.412], [-12.174, 11.714, 28.412], [-10.646, 7.394, 28.412], [-9.73, 9.986, 28.412], [-8.202, 5.666, 28.412]]}, "structure_relaxed_by_DFT": {"cell_angstrom": [[-3.055, 8.641, 0.0], [-9.165, 0.0, 0.0], [0.0, 0.0, 33.912]], "elements": ["O", "Y", "O", "O", "Y", "Y", "O", "O", "Y", "O", "Y", "O", "O", "O", "Y", "Y", "O", "O", "O", "Y", "O", "Y", "O", "O", "Y", "Y", "O", "O", "Y", "O", "Y", "O", "O", "O", "Y", "Y", "O", "O", "O", "Y", "O", "Y", "O", "O", "Y", "Y", "O", "O", "Y", "O", "Y", "O", "O", "O", "Y", "Y", "O", "O", "O", "Y", "O", "Y", "O", "O", "Y", "Y", "O", "O", "Y", "O", "Y", "O", "O", "O", "Y", "Y", "O", "O", "O", "Y", "Nb", "Nb", "Nb", "Nb", "Nb", "Nb", "Nb", "Nb", "Nb", "Nb", "Nb", "Nb", "Nb", "Nb", "Nb", "Nb", "Nb", "Nb", "Nb", "Nb", "Nb", "Nb", "Nb", "Nb", "Nb", "Nb", "Nb", "Nb", "Nb", "Nb", "Nb", "Nb", "Nb", "Nb", "Nb", "Nb", "Nb", "Nb", "Nb", "Nb"], "positions_angstrom": [[-3.92, 4.39, 5.5], [-7.374, 8.434, 5.7], [-6.876, 6.312, 5.565], [-9.703, 2.736, 5.732], [-4.6, 6.423, 5.876], [-7.662, 2.129, 5.909], [-5.504, 1.663, 5.784], [-2.401, 6.682, 6.081], [-1.822, 4.477, 6.059], [-5.33, 8.624, 6.123], [-4.784, 3.307, 7.224], [-8.303, 0.817, 7.447], [-8.297, 7.821, 7.514], [-7.094, 3.423, 7.501], [-7.466, 5.655, 7.609], [-1.335, 1.385, 7.526], [-9.658, 5.267, 7.75], [-5.146, 5.54, 7.792], [-2.595, 3.245, 7.749], [-10.524, 7.386, 7.859], [-2.322, 0.101, 9.156], [-7.428, 2.013, 9.287], [-5.114, 2.201, 9.238], [-2.597, 6.333, 9.424], [-4.58, 0.002, 9.524], [-1.542, 4.313, 9.504], [-9.64, 2.306, 9.548], [-7.107, 6.431, 9.734], [-4.792, 6.62, 9.734], [-9.907, 8.563, 9.817], [-1.72, 1.218, 11.097], [-9.642, 5.394, 11.198], [-7.105, 3.055, 11.22], [-2.582, 3.374, 11.29], [-10.891, 7.281, 11.364], [-4.781, 2.96, 11.364], [-5.115, 5.175, 11.445], [-3.914, 0.801, 11.519], [-3.914, 7.835, 11.528], [-7.44, 5.26, 11.606], [-6.969, 0.011, 12.918], [-10.496, 4.178, 12.998], [-0.717, 1.926, 13.002], [-6.834, 6.794, 13.166], [-7.632, 2.167, 13.262], [-4.581, 6.478, 13.236], [-2.337, 6.153, 13.306], [-5.378, 2.398, 13.478], [-4.778, 0.136, 13.473], [-8.306, 4.32, 13.58], [-10.892, 7.701, 14.827], [-5.237, 5.126, 14.978], [-2.18, 3.515, 14.987], [-4.043, 7.777, 15.058], [-1.322, 1.351, 15.09], [-7.432, 5.686, 15.11], [-3.54, 0.933, 15.162], [-8.151, 1.261, 15.293], [-8.703, 7.543, 15.276], [-4.371, 3.086, 15.34], [-8.404, 4.451, 16.735], [-4.36, 6.309, 16.773], [-11.211, 6.432, 16.636], [-5.678, 2.038, 16.894], [-1.514, 4.266, 17.044], [-7.654, 8.658, 16.989], [-6.532, 6.694, 17.06], [-0.913, 2.109, 17.174], [-7.841, 2.325, 17.308], [-3.776, 4.223, 17.323], [-7.733, 5.619, 18.587], [-3.422, 1.224, 18.304], [-3.833, 7.23, 18.843], [-8.642, 7.734, 18.919], [-4.704, 2.906, 18.752], [-10.798, 7.321, 18.6], [-8.251, 0.845, 18.982], [-9.93, 5.221, 19.01], [-6.94, 3.559, 19.05], [-1.415, 0.716, 18.805], [-16.255, 13.026, 21.591], [-14.864, 8.697, 21.633], [-13.844, 11.282, 21.534], [-13.046, 13.861, 21.061], [-12.587, 6.939, 21.147], [-11.296, 9.575, 21.104], [-10.309, 12.108, 21.088], [-8.814, 7.809, 21.075], [-17.166, 10.411, 21.714], [-15.67, 6.061, 21.615], [-17.997, 12.563, 23.709], [-16.488, 8.217, 23.711], [-15.456, 10.889, 23.76], [-14.595, 13.502, 23.644], [-13.997, 6.543, 23.704], [-13.036, 9.111, 23.634], [-12.145, 11.714, 23.606], [-10.659, 7.4, 23.538], [-9.767, 9.963, 23.648], [-8.246, 5.663, 23.614], [-16.29, 13.017, 25.979], [-14.763, 8.696, 25.979], [-13.846, 11.288, 25.979], [-12.93, 13.881, 25.979], [-12.319, 6.968, 25.979], [-11.402, 9.56, 25.979], [-10.486, 12.152, 25.979], [-8.958, 7.832, 25.979], [-17.207, 10.424, 25.979], [-15.679, 6.104, 25.979], [-17.971, 12.584, 28.31], [-16.443, 8.264, 28.31], [-15.527, 10.856, 28.31], [-14.61, 13.449, 28.31], [-13.999, 6.536, 28.31], [-13.083, 9.128, 28.31], [-12.166, 11.72, 28.31], [-10.638, 7.4, 28.31], [-9.722, 9.992, 28.31], [-8.194, 5.672, 28.31]]}, "run_times": ["search of a film's placings with PET-MAD (120 atoms): 96 s on 16 vCPUs (Intel Xeon).", "r²SCAN+rVV10 relaxation of a slab, 5 runs (40 to 120 atoms): 75 to 574 s each on 16 vCPUs (AMD EPYC, Intel Xeon).", "r²SCAN+rVV10 levels of a slab (120 atoms): 94 s on 16 vCPUs (AMD EPYC)."]}